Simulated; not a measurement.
{"formula": "SrY3Al8", "space_group": "P3m1", "property": "relaxed structure and formation energy", "method": {"name": "r²SCAN", "program": "dft", "known_error": "On alloys and other crystals with few anions or none in our tests, it missed measured formation enthalpies by 0.05 eV per atom and volumes by 1.5% on average. Its competing phases and elements may have used any of our builds. Put on one zero, their energies agreed within 0.13 meV per atom in nine of ten, but about one magnetic run in fifty ended in another state."}, "notes": ["A learned potential took the relaxation's first steps, and DFT finished it. No distortion of lower symmetry was looked for, except any that an order of spins or orbitals brings, so the crystal may be unstable against one.", "The hull is built from a list of measured and predicted phases of these elements, in the same method. Most of those were relaxed by a learned potential and then loosely by DFT, which in a few left the potential's cell as it was.", "In our tests the cohesive energies of 22 transition metals missed by 0.4 eV per atom on average, and a compound carries its elements' errors in proportion.", "The states at the Fermi level are averaged over about 0.1 eV.", "A label such as Y1 counts that element's sites, in the structure's order.", "The formation energy is relative to fcc Sr (ferromagnetic in r²SCAN, unlike the real metal; the moments lower that metal by about 8 meV per Sr atom), hcp Y (ferromagnetic in r²SCAN, unlike the real metal; the moments lower that metal by about 40 meV per Y atom) and fcc Al.", "Our list of phases has no other structure of this formula, so none was compared."], "structure": {"cell": {"a": 5.594, "c": 9.286}, "sites": [["Sr", "1a", 0, 0, 0], ["Y", "1a", 0, 0, 0.3679], ["Y", "1b", "1/3", "2/3", 0.501], ["Y", "1b", "1/3", "2/3", 0.8665], ["Al", "1c", "2/3", "1/3", 0.4356], ["Al", "1c", "2/3", "1/3", 0.9333], ["Al", "3d", 0.4964, 0.5036, 0.1919], ["Al", "3d", 0.8361, 0.1639, 0.678]], "relaxed_in": "r²SCAN", "before_relaxation": {"source": "a calculated one from the Alexandria database", "space_group": "P3m1", "cell": {"a": 5.631, "c": 9.221}, "sites": [["Sr", "1a", 0, 0, 0], ["Y", "1a", 0, 0, 0.3664], ["Y", "1b", "1/3", "2/3", 0.5014], ["Y", "1b", "1/3", "2/3", 0.866], ["Al", "1c", "2/3", "1/3", 0.4343], ["Al", "1c", "2/3", "1/3", 0.9332], ["Al", "3d", 0.4951, 0.5049, 0.1908], ["Al", "3d", 0.8373, 0.1627, 0.6771]]}}, "values": {"formation_energy_eV_per_atom": -0.463, "energy_above_hull_meV_per_atom": 48, "cohesive_energy_eV_per_atom": 4.04, "band_gap_eV": 0.0, "states_at_fermi_level_per_eV_per_atom": 0.59, "unenhanced_sommerfeld_coefficient_mJ_per_K2_per_mol_of_atoms": 1.38, "density_g_per_cm3": 3.76, "volume_Å3_per_atom": 20.97, "magnetic_order": "none", "dimensions_of_bonding": 3, "is_polar": true, "nearest_neighbours_Å": {"Al–Al": 2.74, "Y–Al": 3.24, "Sr–Al": 3.29}, "neighbours": {"Sr": "12 Al (3 at 3.29, 6 at 3.32 and 3 at 3.39 Å) and 4 Y (1 at 3.42 and 3 at 3.46 Å)", "Y1": "12 Al (6 at 3.24 and 6 at 3.29 Å), 1 Sr at 3.42 Å and 3 Y at 3.46 Å", "Y2": "12 Al (6 at 3.24, 3 at 3.28 and 3 at 3.29 Å) and 4 Y (1 at 3.39 and 3 at 3.46 Å)", "Y3": "12 Al (3 at 3.29, 6 at 3.30 and 3 at 3.41 Å), 1 Y at 3.39 Å and 3 Sr at 3.46 Å", "Al1": "6 Al (3 at 2.79 and 3 at 2.80 Å) and 6 Y at 3.29 Å [icosahedron]", "Al2": "6 Al (3 at 2.88 and 3 at 2.91 Å), 3 Sr at 3.29 Å and 3 Y at 3.29 Å [icosahedron]", "Al3": "6 Al at 2.74 to 2.91 Å, 4 Y (2 at 3.24, 1 at 3.28 and 1 at 3.41 Å) and 2 Sr at 3.32 Å [icosahedron]", "Al4": "6 Al at 2.75 to 2.88 Å, 5 Y (2 at 3.24, 1 at 3.29 and 2 at 3.30 Å) and 1 Sr at 3.39 Å [icosahedron]"}, "lowest_mixture_of_other_formulas": [{"formula": "YAl2", "space_group": "Fd-3m", "share_of_atoms": 0.75, "formation_energy_eV_per_atom": -0.581, "structure_is_from": "the Materials Project"}, {"formula": "SrAl2", "space_group": "Imma", "share_of_atoms": 0.25, "formation_energy_eV_per_atom": -0.3, "structure_is_from": "the Materials Project"}], "energy_above_that_mixture_meV_per_atom": 48}, "notes_on_the_results": {"notes": ["No lower state came from starting with parallel or opposed spins."]}, "run_times": {"relaxation_and_ground_state": ["The learned potential PET-MAD, first guess at the structure, which DFT may not use (12 atoms): 11 s on 4 vCPUs (AMD EPYC).", "r²SCAN single point, 9 runs (12 atoms): from 12 s (196 k-points, light settings) to 34 s (196 k-points, spin-polarised, light settings) on 4 vCPUs (Intel Xeon), summing to 3.7 min.", "r²SCAN single point, 2 runs (24 atoms, spin-polarised, light settings): 10 s (98 k-points) and 37 s (96 k-points) on 16 vCPUs (Intel Xeon).", "r²SCAN relaxation (12 atoms, 196 k-points, 4 steps): 11 s on 16 vCPUs (Intel Xeon).", "r²SCAN single point with band energies (12 atoms, 240 k-points, bands at 117 k-points): 11 s on 16 vCPUs (Intel Xeon).", "Together these used 34 vCPU-minutes."]}}